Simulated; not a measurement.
{"formula": "TaMoIr6", "space_group": "P4/mmm", "property": "Mössbauer parameters", "of": {"nucleus": "193Ir"}, "method": {"name": "r²SCAN", "program": "dft", "known_error": "These runs use's own PAW data, which differ from the ground state's."}, "notes": ["Spin–orbit coupling is left out, which can move the gradients at and beside Ta and Ir. In our tests it moved some heavy elements' by next to nothing, and Bi's in Bi₂Se₃ by over half.", "Where the asymmetry is near 1, the signs and Vzz's axis say little."], "structure": {"cell": {"a": 5.492, "c": 3.879}, "sites": [["Ta", "1a", 0, 0, 0], ["Mo", "1c", 0.5, 0.5, 0], ["Ir", "2f", 0, 0.5, 0], ["Ir", "4k", 0.2539, 0.2539, 0.5]], "relaxed_in": "r²SCAN", "starting_structure": "a calculated one from the Alexandria database"}, "values": {"sites": {"Ir1": {"isomer_shift_mm_per_s": 0.47, "quadrupole_splitting_mm_per_s": 0.14, "Vzz_1e21_V_per_m2": 0.92, "asymmetry": 0.09, "Vzz_axis": "at right angles to c (towards a neighbouring Ta)"}, "Ir2": {"isomer_shift_mm_per_s": 0.48, "quadrupole_splitting_mm_per_s": -0.02, "Vzz_1e21_V_per_m2": -0.09, "asymmetry": 0.96, "Vzz_axis": "at right angles to c"}}, "mean_isomer_shift_mm_per_s": 0.48}, "ground_state": {"method": "r²SCAN", "program": "dft", "energy_above_hull_meV_per_atom": 40, "magnetic_order": "none"}, "notes_on_the_results": {"notes": ["The parameters are for atoms at rest. Velocities are for the γ ray of 73 keV. The splitting has the sign of eQVzz, for the ground level's tabulated quadrupole moment Q of +751 mb (Stone, IAEA, INDC(NDS)-0833, 2021). A site's number counts its element's sites in the structure's order.", "By Löwdin's projections in the DFT code, Ir1's d orbitals hold 7.88 electrons, and dxy + dx²−y² − (dxz + dyz)/2 − dz² is −0.05, with z along the axis of Vzz; Ir2's d orbitals hold 7.88 electrons, and dxy + dx²−y² − (dxz + dyz)/2 − dz² is −0.01, with z along the axis of Vzz. These counts move charge from anions to cations, so they compare only between sites with like neighbours, and to about 0.03 electron. A positive imbalance makes Vzz more positive, but uneven p orbitals, which aren't counted, often outweigh it.", "The isomer shift is against Ir metal, from the density at the nucleus by a straight line that is fitted to the measured shifts of 7 sites. So few sites make the known error itself unsure, and five of them are complex ions, which we calculated in salts of our own choice."]}, "run_times": {"this_property": ["r²SCAN single point with electric field gradients (8 atoms, 3,328 k-points): 2.2 min on 4 vCPUs (Intel Xeon).", "r²SCAN single point with electric field gradients on a coarser k-mesh as a check (8 atoms, 1,568 k-points): 92 s on 4 vCPUs (Intel Xeon).", "r²SCAN single point (8 atoms, 784 k-points): 57 s on 4 vCPUs (Intel Xeon).", "Together these used 19 vCPU-minutes."]}}